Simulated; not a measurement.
{"series": "The Si adatom on RhSi (B20)", "what_changes": "the face", "about": "These values are gathered from the members' own records, and the series may have further members that aren't given here. A pair of members is compared in the methods that have both. The methods disagree on it if two put it in opposite orders, each by more than any stated margin, and it's otherwise too close to tell if one is within that margin. Signs are counted likewise. A percentage is null where the mean size is within the margin. Agreement between methods doesn't show that they're right.", "quantities": [{"quantity": "its migration barrier in the easiest direction, in eV", "methods_and_checks": ["Plane-wave DFT, on the structures of each member's meta-GGA, which began from a learned potential's search. PBEsol and RPBE are single points. A migration barrier is the highest saddle of the lowest route found on which the defect advances without end, over the lowest form that has the same atoms, which needn't lie on that route. The faces are bare and relaxed, and are ideal cuts unless a note says otherwise. A plane's energy here is the mean of an ideal cut's two sides, so a single face of another plane can be lower. This method missed its lab check. The main method differed from 11 measured barriers of a metal's own adatom, on faces of Al, Cu, Ir, Rh and W, by 22% on average (9 too high), and gave no value for 1 more. Our limit for passing is 20%. Vacancies, formation energies and compounds' faces are unchecked."], "members": [{"member": "(100)", "note": "Its cell has 80 sites.", "r²SCAN": 0.49, "PBEsol": 0.4, "RPBE": 0.42}, {"member": "(110)", "note": "Its cell has 92 sites.", "r²SCAN": 0.79, "PBEsol": 0.7, "RPBE": 0.71}, {"member": "(111)", "note": "Its cell has 90 sites. In r²SCAN the Rh adatom on (111) forms for under 0.15 eV, so in equilibrium this face wouldn't stay as it was cut.", "r²SCAN": 0.85, "PBEsol": 0.92, "RPBE": 0.76}], "agreement": {"margin": 0.05, "all methods": {"on_each_member's_sign": {"agree": 3, "disagree": 0}, "on_each_pair's_order": {"agree": 2, "disagree": 0, "too_close_to_tell": 1}}, "PBEsol against r²SCAN": {"on_each_member's_sign": {"agree": 3, "disagree": 0}, "on_each_pair's_order": {"agree": 3, "disagree": 0}, "mean_difference": -0.0367, "mean_absolute_difference_as_percent_of_the_mean_size": 11.7, "mean_absolute_difference_in_changes_between_members_as_percent_of_their_mean_size": 44.4}, "RPBE against r²SCAN": {"on_each_member's_sign": {"agree": 3, "disagree": 0}, "on_each_pair's_order": {"agree": 2, "disagree": 0, "too_close_to_tell": 1}, "mean_difference": -0.08, "mean_absolute_difference_as_percent_of_the_mean_size": 11.3, "mean_absolute_difference_in_changes_between_members_as_percent_of_their_mean_size": 5.6}}}, {"quantity": "its activation energy in the easiest direction, with its effective formation from the bulk at the exact composition, in eV", "methods_and_checks": ["Plane-wave DFT, on the structures of each member's meta-GGA, which began from a learned potential's search. PBEsol and RPBE are single points. A migration barrier is the highest saddle of the lowest route found on which the defect advances without end, over the lowest form that has the same atoms, which needn't lie on that route. The faces are bare and relaxed, and are ideal cuts unless a note says otherwise. A plane's energy here is the mean of an ideal cut's two sides, so a single face of another plane can be lower. This method missed its lab check. The main method differed from 11 measured barriers of a metal's own adatom, on faces of Al, Cu, Ir, Rh and W, by 22% on average (9 too high), and gave no value for 1 more. Our limit for passing is 20%. Vacancies, formation energies and compounds' faces are unchecked."], "members": [{"member": "(100)", "note": "Its cell has 80 sites.", "r²SCAN": 1.68, "PBEsol": 1.65, "RPBE": 1.5}, {"member": "(110)", "note": "Its cell has 92 sites.", "r²SCAN": 1.54, "PBEsol": 1.49, "RPBE": 1.36}, {"member": "(111)", "note": "Its cell has 90 sites. In r²SCAN the Rh adatom on (111) forms for under 0.15 eV, so in equilibrium this face wouldn't stay as it was cut.", "r²SCAN": 1.78, "PBEsol": 1.85, "RPBE": 1.57}], "agreement": {"margin": 0.05, "all methods": {"on_each_member's_sign": {"agree": 3, "disagree": 0}, "on_each_pair's_order": {"agree": 3, "disagree": 0}}, "PBEsol against r²SCAN": {"on_each_member's_sign": {"agree": 3, "disagree": 0}, "on_each_pair's_order": {"agree": 3, "disagree": 0}, "mean_difference": -0.00333, "mean_absolute_difference_as_percent_of_the_mean_size": 3.0, "mean_absolute_difference_in_changes_between_members_as_percent_of_their_mean_size": 50.0}, "RPBE against r²SCAN": {"on_each_member's_sign": {"agree": 3, "disagree": 0}, "on_each_pair's_order": {"agree": 3, "disagree": 0}, "mean_difference": -0.19, "mean_absolute_difference_as_percent_of_the_mean_size": 11.4, "mean_absolute_difference_in_changes_between_members_as_percent_of_their_mean_size": 12.5}}}]}